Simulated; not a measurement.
{"formula": "BaLu2O4", "space_group": "Cmcm", "property": "spin–orbit splittings at the band edges", "method": {"name": "r²SCAN with spin–orbit coupling", "program": "dft", "known_error": "In our tests on 11 semiconductors with no atom heavier than tellurium, r²SCAN's split-off energies were typically 5% under the measured ones (in Carrier and Wei, arXiv:cond-mat/0403409), while its gaps are usually too narrow, and its spin splittings have had only one test against measurement (Sakano et al., arXiv:1205.3005)."}, "notes": ["The bands, and so the gap, were made self-consistent with spin–orbit coupling, with no atom moved.", "The crystal has an inversion, which with time reversal keeps every level twofold, so no band's spins are split.", "r²SCAN puts lutetium's filled 4f level too high, so it may form the valence top here or mix into it, where a real crystal's doesn't.", "Coordinates of k are in the reciprocal axes of the conventional cell.", "The remaining notes are on the crystal's structure and ground state.", "The gap in r²SCAN is typically 20 to 30% too narrow, by our tests."], "caution": "The crystal's structure or ground state is in some doubt; see the notes after the results.", "structure": {"cell": {"a": 3.36, "b": 11.074, "c": 11.287}, "sites": [["Ba", "4c", 0, 0.1125, 0.25], ["Lu", "8f", 0, 0.3654, 0.0703], ["O", "4a", 0, 0, 0], ["O", "4c", 0, 0.4332, 0.25], ["O", "8f", 0, 0.2603, 0.601]], "relaxed_in": "r²SCAN", "starting_structure": "a calculated one from the Materials Project"}, "values": {"r²SCAN_gap_without_the_coupling_eV": 3.22, "r²SCAN_gap_with_the_coupling_eV": 3.1, "valence_top_at": "Γ", "conduction_bottom_at": "zone-boundary point k = (0, 1, 0)", "valence_spin_splitting_meV": 0, "valence_spin_splitting_coefficient_α_eV_Å": 0, "conduction_spin_splitting_meV": 0, "conduction_spin_splitting_coefficient_α_eV_Å": 0}, "ground_state": {"method": "r²SCAN", "program": "dft", "energy_above_hull_meV_per_atom": 45, "magnetic_order": "none"}, "notes_on_the_results": {"notes": ["Without the coupling, neither edge is a threefold level that lies clear of the other bands, so no split-off energy is given.", "The remaining notes are on the crystal's structure and ground state.", "The crystal lies 45 meV per atom above another structure of this formula, one from the Materials Project in space group Pnma."]}, "run_times": {"this_property": ["r²SCAN+SOC single point with band energies (14 atoms, 48 k-points, with a search for the band edges over many further k-points): 21 s on 16 vCPUs (AMD EPYC)."]}}